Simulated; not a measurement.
{"formula": "K2AgPdF6", "space_group": "Fm-3m", "property": "relaxed structure and formation energy", "method": {"name": "r²SCAN", "program": "dft", "known_error": "On oxides and halides in our tests, it missed measured formation enthalpies by 0.07 eV per atom and volumes by 1% on average. Its competing phases and elements may have used any of our builds. Put on one zero, their energies agreed within 0.13 meV per atom in nine of ten, but about one magnetic run in fifty ended in another state."}, "notes": ["A learned potential took the relaxation's first steps, and DFT finished it. No distortion of lower symmetry was looked for, except any that an order of spins or orbitals brings, so the crystal may be unstable against one.", "The hull is built from a list of measured and predicted phases of these elements, in the same method. Most of those were relaxed by a learned potential and then loosely by DFT, which in a few left the potential's cell as it was.", "In our tests the cohesive energies of 22 transition metals missed by 0.4 eV per atom on average, and a compound carries its elements' errors in proportion.", "The states at the Fermi level are averaged over about 0.1 eV.", "The formation energy is relative to bcc K, fcc Ag, fcc Pd (ferromagnetic in r²SCAN, unlike the real metal; the moments lower that metal by about 10 meV per Pd atom) and F₂ molecules.", "Our list of phases has no other structure of this formula, so none was compared.", "The relaxed crystal is itself among the listed phases, one from the Materials Project.", "Without a U, r²SCAN can turn an insulating oxide or halide with moments into a metal.", "r²SCAN can give a metal moments that are too large, or that the real one lacks, and can choose the wrong order."], "caution": "Some of these results are doubtful; see the notes after them.", "structure": {"cell": {"a": 8.601}, "sites": [["K", "8c", 0.25, 0.25, 0.25], ["Ag", "4a", 0, 0, 0], ["Pd", "4b", 0.5, 0.5, 0.5], ["F", "24e", 0.2605, 0, 0]], "relaxed_in": "r²SCAN", "before_relaxation": {"source": "a calculated one from the Materials Project", "space_group": "Fm-3m", "cell": {"a": 8.763}, "sites": [["K", "8c", 0.25, 0.25, 0.25], ["Ag", "4a", 0, 0, 0], ["Pd", "4b", 0.5, 0.5, 0.5], ["F", "24e", 0.2613, 0, 0]]}}, "values": {"formation_energy_eV_per_atom": -2.108, "energy_above_hull_meV_per_atom": 13, "cohesive_energy_eV_per_atom": 3.5, "band_gap_eV": 0.0, "states_at_fermi_level_per_eV_per_atom": 0.13, "unenhanced_sommerfeld_coefficient_mJ_per_K2_per_mol_of_atoms": 0.31, "density_g_per_cm3": 4.24, "volume_Å3_per_atom": 15.91, "magnetic_order": "ferromagnetic", "kind_of_order_is_decided_in_this_method": true, "net_moment_μB_per_formula_unit": 1.0, "dimensions_of_bonding": 3, "is_polar": false, "nearest_neighbours_Å": {"Pd–F": 2.06, "Ag–F": 2.24, "K–F": 3.04}, "neighbours": {"K": "12 F at 3.04 Å [KF₁₂ cuboctahedron]", "Ag": "6 F at 2.24 Å [AgF₆ octahedron]", "Pd": "6 F at 2.06 Å [PdF₆ octahedron]", "F": "1 Pd at 2.06 Å, 1 Ag at 2.24 Å (Pd–F–Ag 180°) and 4 K at 3.04 Å"}, "shortest_distances_of_other_pairs_Å": {"K–Ag": 3.72, "K–Pd": 3.72}, "lowest_mixture_of_other_formulas": [{"formula": "K2PdF6", "space_group": "P-3m1", "share_of_atoms": 0.675, "formation_energy_eV_per_atom": -2.335, "structure_is_from": "the Materials Project"}, {"formula": "K2PdF4", "space_group": "C2/m", "share_of_atoms": 0.175, "formation_energy_eV_per_atom": -2.387, "structure_is_from": "the Materials Project"}, {"formula": "Ag2F", "space_group": "P-3m1", "share_of_atoms": 0.15, "formation_energy_eV_per_atom": -0.847, "structure_is_from": "the Materials Project"}], "energy_above_that_mixture_meV_per_atom": 13}, "notes_on_the_results": {"notes": ["Through its 6 F, Ag shares corners with 6 Pd. Through its 6 F, Pd shares corners with 6 Ag. That count leaves out K.", "The Pd ions lie on a symmetry axis and, by a rough count from the net moment, may have their d level partly filled. Uniform strains that split it led to no clearly lower state, but no run started from a Jahn–Teller distortion that alternates from ion to ion. So r²SCAN could have missed a gap that needs such a distortion, or an order of the orbitals or charges.", "Its electrons could fill whole bands, but these overlap the next by at least 1.11 eV."]}, "run_times": {"relaxation_and_ground_state": ["r²SCAN single point, 17 runs: from 3 s (10 atoms, 6×6×6 k-mesh, light settings) to 11 s (20 atoms, 108 k-points, spin-polarised, light settings) on 4 vCPUs, summing to 1.8 min.", "r²SCAN single point, 3 runs (spin-polarised): from 16 s (20 atoms, 108 k-points, light settings) to 23 s (40 atoms, 64 k-points, light settings) on 16 vCPUs (Intel Xeon), summing to 58 s.", "r²SCAN relaxation, 2 runs (spin-polarised): 16 s (20 atoms, 108 k-points, 8 steps) and 18 s (10 atoms, 6×6×6 k-mesh, 5 steps) on 16 vCPUs (Intel Xeon).", "r²SCAN single point with band energies (10 atoms, 8×8×8 k-mesh, bands at 68 k-points, spin-polarised): 9 s on 16 vCPUs (Intel Xeon).", "r²SCAN single point with band energies, 2 runs (10 atoms, 8×8×8 k-mesh, spin-polarised): 11 s (bands at 29 k-points) and 18 s (bands at 17 k-points) on 4 vCPUs.", "Together these used 36 vCPU-minutes."]}}